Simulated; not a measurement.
{"material": "amorphous Si₈₆B₁₄ oxide", "family": "silicate glasses and oxynitrides", "design": {"base": "Si", "second": "B", "second_percent": 14, "third": null, "third_percent": 0, "fourth": null, "fourth_percent": 0, "nitrogen": 0}, "nominal_atomic_percent": {"B": 4.78, "O": 65.87, "Si": 29.35}, "method": "One cell of this glass, which learned potentials quenched from the melt and DFT then relaxed. One cell's values scatter about the glass's. Springs kept the hot anions from pairing. So fast a quench leaves more disorder than a real glass has, and the composition may really crystallise or unmix. VASP then calculated the cells in r²SCAN+rVV10 at one k-point, without spin. A cell counts as relaxed if no force is over 0.15 eV/Å. A learned potential proposes how the ions follow a strain or a field, and directions in which it slides are pinned. That can leave one cell's modulus a fifth too high. The moduli are Voigt's averages, an upper bound. Neighbours are counted within 1.32 times the cation's usual distance to its three nearest anions, and their means are over the cations. The mean bond length averages each kind of bond's median. The formation energy is from the elements' crystals and molecules, whose runs had their own cutoff and k-meshes, with no correction. The electrons' responses are plain r²SCAN's. The spectrum is of independent electrons on a finer mesh, with the empty bands raised by HSE06's shift. Tauc's line is fitted where α is 30,000 to 200,000 per cm, and no gap is given where it ends well below the cells' lowest transitions. The index is at 633 nm, from ε∞ in a finite field, with that spectrum's dispersion.", "check_against_measurements": {"summary": "Against measurements on dense films and bulk glasses of oxides and oxynitrides, this method's mean error, and its root-mean-square error in a change, were: density 1% low and 5% (45 cases); Young's modulus 18% low and 21% (29 cases); index 1% high and 3% (34 cases); dielectric constant κ 3% low and 37% (76 cases); Tauc gap 13% low and 23% (31 cases, and 1 with no value). Over amorphous materials of all sorts, they were 1% high and 2% for 50 bond lengths, and 1% high and 13% for 53 coordination numbers. No formation energy or thermal conductivity was compared.", "properties": {"density": {"bar": "met", "least_change_taken_as_resolved": "12%"}, "Young's modulus": {"bar": "missed, with an error in a change of 21% (23% among films), against a bar of 11% and 64% for predicting no change", "least_change_taken_as_resolved": "26%"}, "refractive index": {"bar": "missed, with an error in a change of 4.1% among films, against a bar of 3.5% and 19% for predicting no change", "least_change_taken_as_resolved": "7%"}, "dielectric constant κ": {"bar": "missed, with an error in a change of 37% (45% among films), against a bar of 15% and 90% for predicting no change", "least_change_taken_as_resolved": "57%"}, "Tauc gap": {"bar": "missed, with an error in a change of 23%, against a bar of 9% and 39% for predicting no change", "least_change_taken_as_resolved": "26%"}, "mean bond length": {"bar": "missed, with an error in a change of 2.7% among films, against a bar of 2% and 22% for predicting no change", "least_change_taken_as_resolved": "4%"}, "mean coordination number": {"bar": "missed, with an error in a change of 13% (15% among films), against a bar of 10% and 69% for predicting no change", "least_change_taken_as_resolved": "17%"}}}, "atoms_in_the_cell": {"B": 4, "O": 64, "Si": 29}, "density_g_per_cm3": 2.092, "youngs_modulus_gpa": 55.582, "mean_coordination": 3.879, "mean_bond_length_angstrom": 1.597, "formation_energy_ev_per_atom": -2.938, "bulk_modulus_gpa": 33.443, "shear_modulus_gpa": 22.723, "failures": [], "structure_from_the_learned_potential": {"cubic_cell_side_angstrom": 11.435, "positions_angstrom": {"B": [[1.144, 9.333, 6.018], [11.229, 7.162, 6.293], [9.613, 3.39, 5.89], [0.388, 6.881, 8.712]], "O": [[10.177, 1.229, 10.528], [9.064, 10.716, 2.178], [5.502, 4.658, 2.15], [10.951, 2.218, 8.133], [3.21, 6.461, 5.047], [5.59, 0.172, 8.41], [5.024, 0.098, 3.589], [2.789, 1.612, 10.674], [1.611, 3.72, 8.422], [1.005, 5.751, 3.824], [2.732, 1.375, 4.082], [3.358, 10.738, 9.536], [7.261, 2.016, 7.522], [8.854, 4.049, 6.823], [5.369, 1.064, 5.959], [8.495, 8.387, 1.357], [0.234, 8.186, 9.118], [10.224, 4.885, 2.774], [10.126, 6.808, 5.592], [7.956, 8.383, 5.867], [9.695, 8.834, 3.951], [10.023, 11.346, 4.55], [10.551, 4.119, 5.214], [5.993, 7.21, 1.631], [7.761, 4.173, 3.355], [4.392, 5.118, 6.93], [5.164, 0.58, 10.988], [0.193, 10.161, 2.852], [8.214, 5.846, 1.283], [0.797, 5.985, 9.632], [11.222, 3.638, 10.324], [1.739, 10.044, 5.033], [8.335, 6.628, 3.787], [10.519, 10.628, 8.992], [5.522, 5.024, 4.67], [0.687, 8.067, 5.756], [0.956, 9.915, 7.24], [8.429, 10.961, 6.614], [0.91, 3.211, 3.636], [6.672, 4.451, 8.243], [9.4, 2.047, 5.7], [7.688, 9.138, 8.489], [3.17, 3.831, 4.922], [4.761, 2.665, 7.937], [4.333, 5.852, 0.189], [7.502, 0.678, 4.468], [3.774, 1.373, 1.674], [1.011, 11.221, 10.581], [9.977, 8.902, 7.246], [4.636, 3.202, 11.421], [0.1, 6.475, 7.44], [1.9, 8.139, 3.24], [7.254, 7.587, 10.711], [4.303, 4.823, 9.369], [5.589, 9.528, 9.993], [2.265, 4.34, 10.948], [2.763, 10.573, 2.676], [7.863, 10.152, 11.025], [5.782, 2.554, 3.787], [3.473, 6.286, 2.546], [1.339, 2.372, 6.122], [1.824, 1.053, 8.324], [10.35, 10.103, 0.112], [8.798, 3.171, 9.315]], "Si": [[7.133, 9.069, 10.021], [2.223, 0.427, 9.748], [4.825, 6.057, 1.696], [5.739, 1.458, 7.466], [10.847, 11.186, 10.47], [11.379, 4.506, 3.863], [3.561, 0.498, 3.004], [6.148, 4.087, 3.505], [8.907, 9.857, 0.809], [10.268, 2.557, 9.585], [4.058, 5.112, 5.372], [1.119, 4.417, 9.817], [7.907, 3.437, 7.983], [9.004, 7.674, 4.809], [4.941, 10.975, 9.748], [4.123, 1.685, 0.146], [5.059, 4.26, 8.102], [5.952, 1.093, 4.454], [8.437, 9.391, 7.069], [8.678, 5.388, 2.785], [2.043, 2.688, 4.692], [7.454, 7.233, 0.874], [11.179, 9.417, 8.19], [1.635, 9.709, 3.438], [2.355, 6.662, 3.668], [10.098, 10.271, 3.362], [8.822, 0.574, 5.4], [1.093, 2.351, 7.705], [3.869, 4.524, 10.868]]}}, "structure_relaxed_by_dft": {"cubic_cell_side_angstrom": 11.43, "positions_angstrom": {"B": [[1.153, 9.335, 6.013], [11.236, 7.152, 6.282], [9.612, 3.395, 5.892], [0.389, 6.875, 8.707]], "O": [[10.172, 1.228, 10.527], [9.055, 10.718, 2.176], [5.498, 4.653, 2.15], [10.943, 2.224, 8.13], [3.208, 6.467, 5.051], [5.607, 0.162, 8.409], [5.026, 0.095, 3.585], [2.79, 1.602, 10.668], [1.616, 3.716, 8.432], [1.007, 5.751, 3.83], [2.738, 1.374, 4.081], [3.36, 10.729, 9.517], [7.255, 2.023, 7.513], [8.847, 4.053, 6.824], [5.361, 1.066, 5.962], [8.492, 8.381, 1.358], [0.224, 8.183, 9.104], [10.221, 4.884, 2.773], [10.124, 6.813, 5.58], [7.947, 8.386, 5.855], [9.691, 8.831, 3.943], [10.018, 11.336, 4.556], [10.553, 4.125, 5.217], [5.997, 7.208, 1.637], [7.759, 4.169, 3.363], [4.38, 5.097, 6.927], [5.163, 0.571, 10.98], [0.191, 10.159, 2.847], [8.21, 5.83, 1.275], [0.801, 5.983, 9.634], [11.216, 3.636, 10.326], [1.745, 10.046, 5.02], [8.328, 6.627, 3.775], [10.501, 10.624, 8.985], [5.52, 5.027, 4.669], [0.699, 8.065, 5.756], [0.953, 9.926, 7.233], [8.426, 10.965, 6.622], [0.909, 3.207, 3.629], [6.656, 4.451, 8.245], [9.403, 2.051, 5.702], [7.691, 9.124, 8.485], [3.169, 3.836, 4.902], [4.754, 2.653, 7.96], [4.33, 5.853, 0.196], [7.499, 0.68, 4.475], [3.781, 1.384, 1.674], [1.008, 11.207, 10.56], [9.976, 8.911, 7.224], [4.642, 3.201, 11.408], [0.106, 6.465, 7.432], [1.899, 8.139, 3.234], [7.259, 7.571, 10.705], [4.282, 4.828, 9.37], [5.586, 9.509, 9.992], [2.262, 4.333, 10.964], [2.762, 10.575, 2.66], [7.855, 10.14, 11.018], [5.775, 2.556, 3.799], [3.479, 6.281, 2.558], [1.344, 2.382, 6.12], [1.822, 1.053, 8.314], [10.342, 10.094, 0.11], [8.786, 3.175, 9.318]], "Si": [[7.132, 9.053, 10.013], [2.224, 0.42, 9.734], [4.826, 6.058, 1.701], [5.736, 1.454, 7.471], [10.838, 11.178, 10.463], [11.375, 4.505, 3.862], [3.564, 0.501, 2.998], [6.147, 4.085, 3.506], [8.9, 9.85, 0.809], [10.257, 2.558, 9.586], [4.053, 5.113, 5.37], [1.121, 4.417, 9.827], [7.898, 3.443, 7.986], [8.995, 7.672, 4.802], [4.943, 10.958, 9.74], [4.127, 1.683, 0.142], [5.042, 4.254, 8.11], [5.947, 1.092, 4.457], [8.431, 9.389, 7.061], [8.674, 5.381, 2.781], [2.044, 2.689, 4.685], [7.456, 7.222, 0.875], [11.171, 9.42, 8.179], [1.636, 9.711, 3.425], [2.352, 6.663, 3.67], [10.092, 10.27, 3.36], [8.821, 0.579, 5.406], [1.092, 2.355, 7.702], [3.866, 4.524, 10.872]]}}, "run_times": ["melt and quench on the learned potential PET-MAD-S 1.6 (with VASP's single points, to correct its pressure), 4 runs (97 to 100 atoms): 2,689 to 5,242 s each on 4 vCPUs (AMD EPYC, Intel Xeon).", "r²SCAN+rVV10 relaxation in VASP, 6 runs (97 to 102 atoms): 244 to 503 s each on 16 vCPUs (AMD EPYC).", "r²SCAN response to a field in VASP, 4 runs (97 to 102 atoms): 822 to 2,490 s each on 16 vCPUs (AMD EPYC).", "r²SCAN+rVV10 force constants in VASP, 4 runs (97 to 102 atoms): 440 to 667 s each on 16 vCPUs (AMD EPYC).", "r²SCAN+rVV10 elastic constants in VASP, 6 runs (97 to 102 atoms): 660 to 1,147 s each on 16 vCPUs (AMD EPYC, Intel Xeon).", "HSE06 levels in VASP, 4 runs (97 to 102 atoms): 103 to 166 s each on 16 vCPUs (AMD EPYC).", "r²SCAN optical spectrum in VASP, 4 runs (97 to 102 atoms): 359 to 606 s each on 16 vCPUs (AMD EPYC, Intel Xeon).", "melt and quench on the learned potential PET-MAD-S 1.6, 2 runs (102 atoms): 3,012 to 3,127 s each on 4 vCPUs (Intel Xeon).", "r²SCAN response to a field in VASP (again, by damped steps, as the Born charges had missed their sum rule), 3 runs (97 to 102 atoms): 1,709 to 2,538 s each on 16 vCPUs (AMD EPYC)."]}